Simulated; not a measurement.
{"formula": "CaRu2Ga2C", "space_group": "P4/mmm", "property": "optical response and colour of a metal", "method": {"name": "r²SCAN", "program": "dft", "known_error": "In our tests on 21 metals, its reflectance near 633 nm missed the measured one by 4 percentage points in the median, but by 19 to 28 in copper, TiN and AuAl₂, and in an earlier test by 38 in VN."}, "notes": ["The spectrum is that of independent particles, without local fields or spin–orbit coupling. The free electrons' damping isn't calculated, but taken as 0.1 eV. The transitions between bands are smeared by 0.1 eV, and their lifetimes, which would smooth peaks and dips, are left out.", "A reflectance is a flat surface's at normal incidence, and the colour is that of its mirror reflection in daylight. They and ε are means over polarisations. The film is free-standing and has that mean ε, and the sunlight is AM1.5G. The sphere is far smaller than the wavelength, and a value for a range is a mean over photon energy.", "The lowest plasmon is taken as the first energy at which ε₁ rises through zero with an ε₂ under 2, or under 5 if that zero is sharp. The strongest peak of energy loss can lie far higher. Over 8 eV ε₁ often grazes zero, so the plasmon can be many eV wide, and another zero could have counted. Its energy hasn't been tested against measurement."], "values": {"unscreened_plasma_energy_of_free_electrons_eV": 3.54, "polarisation_of_plasmon_and_onset": "none, as they are those of the mean ε", "lowest_plasmon_eV": 15.14, "interband_onset_eV": null, "reflectance_percent": {"450 nm": 43, "550 nm": 48, "633 nm": 53, "650 nm": 54}, "permittivity_at_633_nm": {"ε1": -0.97, "ε2": 19}, "interband_ε2": {"0.5 eV": 11, "0.75 eV": 32, "1 eV": 39, "1.25 eV": 28, "1.5 eV": 21, "2 eV": 18, "3 eV": 11, "5 eV": 8.0}, "plasmonic_quality_−ε1/ε2_at_633_nm": 0.05, "colour_CIELAB": {"L*": 75, "a*": 3, "b*": 5, "C*": 6}, "sunlight_absorbed_by_an_opaque_piece_percent": 47, "daylight_through_a_10_nm_film_percent": 30, "width_of_hyperbolic_range_eV": 0.0, "absorption_of_a_small_sphere_in_water_um2_per_um3": {"400 to 700 nm": 17, "700 to 1350 nm": 5.4}, "mean_interband_ε2_from_800_to_2500_nm": 29}, "structure": {"cell": {"a": 4.069, "c": 5.605}, "sites": [["Ca", "1a", 0, 0, 0], ["Ru", "2e", 0, 0.5, 0.5], ["Ga", "2h", 0.5, 0.5, 0.2214], ["C", "1b", 0, 0, 0.5]], "relaxed_in": "r²SCAN", "starting_structure": "a calculated one from the Alexandria database"}, "ground_state": {"method": "r²SCAN", "program": "dft", "energy_above_hull_meV_per_atom": 0, "magnetic_order": "none"}, "notes_on_the_results": {"notes": ["The free electrons' plasma energy is 3.54 eV (3.6 across c and 3.5 along c). The mean ε₁ first rises through zero at 0.50 eV, but with an ε₂ of 21 that is too damped to count as a plasmon. The lowest zero that is sharp, or has little loss, is the plasmon at 15.14 eV.", "Up to 8 eV, the mean ε₂ of the transitions between bands has local peaks of 39 at 1.0 eV, 14 at 4.2 eV and 6.7 at 7.6 eV. It is already over 1 at 0.3 eV, the lowest energy that is looked at, so no onset is given. A clear window, in which it stays under 1 just above the plasmon, is looked for only where the plasmon lies under 5 eV.", "At 633 nm, depending on the polarisation, it reflects 51% across c and 57% along c, a contrast of 6 points.", "Between 0.5 and 5 eV, a small sphere of it in water absorbs with its most prominent peak at 3.41 eV, where its cross-section for each volume is 30 μm² per μm³ and ε is −0.01 + 8.6i for the polarisation that absorbs most. By 5 eV that cross-section has risen further, to 64. The sphere's plasmon needs ε₁ near −3.5 and a small ε₂.", "From 1.08 eV to 1.91 eV, ε₁ is negative for one polarisation and positive for another, and that is the widest of several such stretches. But to count as hyperbolic it has to be larger in size than ε₂ in both, and no such range is 0.05 eV wide. Within that stretch it comes nearest at 1.17 eV, where ε is −3.9 + 30i across c and 5.2 + 42i along c."]}, "run_times": {"this_property": ["r²SCAN single point with independent-particle optics (6 atoms, 640 k-points, 320-point k-mesh for the optics, 81 bands, k·p interpolation between the k-points): 46 s on 4 vCPUs (AMD EPYC)."]}}